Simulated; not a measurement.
{"formula": "Cu5(C4H12N2)2(N3)10", "space_group": "P-1", "property": "a calculation that gave no result", "of": {"calculation": "magnetocrystalline anisotropy", "settings": {"functional": "r2SCAN", "self-consistent": false}}, "method": {"name": "magnetocrystalline anisotropy, for the crystal as relaxed in r²SCAN+rVV10", "program": "dft"}, "notes": ["The remaining notes are on the crystal's structure and ground state.", "r²SCAN makes azides too stable beside N₂. So an azide can seem stable though the real one would release energy by giving off N₂.", "Without a U, the gap in r²SCAN+rVV10 of a compound with moments on an open d shell can be several times too narrow.", "r²SCAN+rVV10 can choose the wrong magnetic order, or give one to a crystal that really has none."], "caution": "The crystal's structure or ground state is in some doubt; see the notes after the results.", "structure": {"cell": {"a": 7.543, "b": 9.247, "c": 11.048, "alpha": 112.08, "beta": 91.33, "gamma": 94.96}, "sites": [["Cu", "1a", 0, 0, 0], ["Cu", "2i", 0.3098, 0.6344, 0.1797], ["Cu", "2i", 0.3595, 0.9031, 0.0543], ["C", "2i", -0.0071, 0.6828, 0.3237], ["C", "2i", 0.1506, 0.751, 0.4212], ["C", "2i", 0.2798, 0.5021, 0.3742], ["C", "2i", 0.4677, 0.746, 0.4534], ["N", "2i", 0.0524, 0.6717, 0.194], ["N", "2i", 0.139, 0.9844, 0.149], ["N", "2i", 0.1524, 0.074, 0.2624], ["N", "2i", 0.1675, 0.1534, 0.371], ["N", "2i", 0.1947, 0.8906, 0.9044], ["N", "2i", 0.1904, 0.7807, 0.802], ["N", "2i", 0.1944, 0.6767, 0.7045], ["N", "2i", 0.1895, 0.277, 0.0438], ["N", "2i", 0.2414, 0.0609, 0.7137], ["N", "2i", 0.2713, 0.5868, 0.9886], ["N", "2i", 0.3057, 0.6617, 0.3725], ["N", "2i", 0.3227, 0.2267, 0.0528], ["N", "2i", 0.3682, 0.5154, 0.9109], ["N", "2i", 0.3877, 0.0886, 0.7536], ["N", "2i", 0.4555, 0.4462, 0.8267], ["N", "2i", 0.4535, 0.1706, 0.0688], ["N", "2i", 0.4568, 0.8816, 0.2104], ["H", "2i", 0.0225, 0.4153, 0.8798], ["H", "2i", 0.0562, 0.4343, 0.6829], ["H", "2i", 0.038, 0.7729, 0.1791], ["H", "2i", 0.1154, 0.2427, 0.6473], ["H", "2i", 0.1204, 0.7515, 0.5175], ["H", "2i", 0.1897, 0.8723, 0.4322], ["H", "2i", 0.1625, 0.4361, 0.3127], ["H", "2i", 0.2632, 0.509, 0.4743], ["H", "2i", 0.3965, 0.4417, 0.3363], ["H", "2i", 0.4181, 0.3176, 0.5848], ["H", "2i", 0.4535, 0.7556, 0.5546], ["H", "2i", 0.4888, 0.8632, 0.4518]], "relaxed_in": "r²SCAN+rVV10", "starting_structure": "a measured one from the Crystallography Open Database"}, "ground_state": {"method": "r²SCAN+rVV10", "program": "dft", "energy_above_hull_meV_per_atom": 376, "magnetic_order": "antiferromagnetic", "kind_of_order_is_decided_in_this_method": false}, "notes_on_the_results": {"notes": ["The anisotropy is not settled, since second variation couldn't be solved, and self-consistent runs alone aren't made for an order of so low a symmetry. The finest k-mesh has 12 points, with a smearing of 0.05 eV.", "The remaining notes are on the crystal's structure and ground state.", "Its volume ends 6% smaller than in the measured structure from which it began. The calculation leaves out thermal and zero-point expansion.", "The magnetic order is undecided, since the lowest states are too close to rank with confidence.", "The gap depends on the order: in r²SCAN+rVV10 and on the same k-points, another state, with a net moment of 1.0 μB per formula unit, has a gap that is 0.08 eV wider."]}, "run_times": {"this_calculation": ["r²SCAN single point with force-theorem magnetic anisotropy, stopped by an error (142 atoms, 12 k-points, spin-polarised): 16 min on 16 vCPUs (AMD EPYC).", "r²SCAN single point (142 atoms, 12 k-points, spin-polarised): 4.3 min on 16 vCPUs (AMD EPYC).", "pymatgen, Ewald sums of magnetic dipoles: 2 s on 4 vCPUs (AMD EPYC).", "Together these used 5.3 vCPU-hours."]}}